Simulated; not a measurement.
{"formula": "NiSeO4", "space_group": "Pmn2_1", "property": "magnetic ground state among collinear orders", "method": {"name": "r²SCAN+U (U = 2.4 eV on Ni)", "program": "dft", "known_error": "On oxides and halides with a U in our tests, it told rightly whether a magnet has a net moment or is an antiferromagnet in 158 of 184, missed measured ordered moments by 0.3 μB on average, and gave an order to 10 of 11 that really have none. Its competing phases and elements may have used any of our builds. Put on one zero, their energies agreed within 0.13 meV per atom in nine of ten, but about one magnetic run in fifty ended in another state."}, "notes": ["The moments are spins alone, and a site's is that within a sphere whose radius is about 0.4 of its atom's shortest bond.", "In our tests on oxides of divalent Mn or Ni, the gap in r²SCAN with a U was mostly too narrow, by up to 1.8 eV."], "caution": "Some of these results are doubtful; see the notes after them.", "values": {"magnetic_order": "antiferromagnetic", "kind_of_order_is_decided_in_this_method": true, "net_moment_μB_per_formula_unit": 0.0, "site_moments_μB": {"Ni": [1.73, -1.73]}, "list_of_orders": [{"order": "the ground state's order (spins opposed in all of the Ni–Ni pairs at 3.80 Å, all at 4.91 Å and none at 5.85 Å)", "energy_meV_per_magnetic_atom": -15.7}, {"order": "spins opposed in half of the Ni–Ni pairs at 3.80 Å, none at 4.91 Å and 2/3 at 5.85 Å", "energy_meV_per_magnetic_atom": -13.2}, {"order": "spins opposed in half of the Ni–Ni pairs at 3.80 Å, all at 4.91 Å and 2/3 at 5.85 Å", "energy_meV_per_magnetic_atom": -13.1}, {"order": "spins opposed in all of the Ni–Ni pairs at 3.80 Å, none at 4.91 Å and 2/3 at 5.85 Å", "energy_meV_per_magnetic_atom": -10.4}, {"order": "parallel spins", "energy_meV_per_magnetic_atom": 0}]}, "structure": {"cell": {"a": 5.84, "b": 4.914, "c": 4.773}, "sites": [["Ni", "2a", 0, 0.0447, 0], ["Se", "2a", 0, 0.6516, 0.4249], ["O", "2a", 0, 0.3392, 0.319], ["O", "2a", 0, 0.685, 0.7644], ["O", "4b", 0.2183, 0.8251, 0.2802]], "relaxed_in": "r²SCAN+U (U = 2.4 eV on Ni)", "starting_structure": "a calculated one from the Alexandria database"}, "ground_state": {"method": "r²SCAN+U", "program": "dft", "energy_above_hull_meV_per_atom": 56}, "notes_on_the_results": {"notes": ["By their coarse meshes of k-points, the list's energies can be several meV off.", "The crystal lies 56 meV per atom above another structure of this formula, a measured one (COD 1537319) in space group Cmcm.", "Spins are opposed in all of the Ni–Ni pairs at 3.80 Å and in none at 4.77 Å. The spins form alternating (210) layers, 2.5 Å apart.", "This is the lowest state found from 11 collinear starts. The list's distances and energies, per Ni, are from rougher runs with fewer k-points, on the structure relaxed from parallel spins. With the full k-points, and relaxed only where that promised a gain, this state lies 15.6 meV per Ni below parallel spins. Relaxing this order promised next to no gain, so its structure is the one to which the parallel start relaxed. The list leaves out further states, from −10.3 up."]}}